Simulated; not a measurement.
{"title": "SF₄ replacing OH on (*O)₃Si(OH), on α-cristobalite SiO₂(101) with 4.9 single silanols per nm²", "sort": "exchange of an end group", "process": "chemical etching, by neutral molecules or atoms in a vacuum, with no ions, light or solvent", "equation": "(*O)₃Si(OH) + SF₄(g) → (*O)₃SiF + SF₃(OH)(g)", "notation": "A star marks an atom that is bound to the rest of the solid, a dot a dangling bond, and (g) one molecule or atom in the gas.", "surface": "α-cristobalite SiO₂(101) with 4.9 single silanols per nm².", "molecules": ["SF₄, sulfur tetrafluoride"], "series": [{"series": "A molecule breaks one of a surface atom's bonds (the proton's relay: none; the surface: α-cristobalite SiO₂(101) with 4.9 single silanols per nm²; the site: 1; the bond: to OH; the atom's end groups: (OH); the atom's bonds to the solid: 3)", "what_changes": "the etchant", "here": "SF₄"}, {"series": "A molecule breaks one of a surface atom's bonds (the etchant: SF₄; the proton's relay: none; the atom's end groups: (OH); the atom's bonds to the solid: 3; the kind of bond: an end group's)", "what_changes": "the surface and its site", "here": "α-cristobalite SiO₂(101) with 4.9 single silanols per nm²; site 1; (*O)₃Si(OH); bond to OH"}], "method": {"slab": "The slab was cut from the bulk crystal, with two sheets of tetrahedra. Its lowest layers are held at the bulk's places, and their cut bonds are capped with H. Its top was annealed with the learned potential PET-MAD-S 1.6, and r²SCAN+rVV10 then chose among several forms. For this record DFT relaxed all but the 40 held atoms of the slab's 112 (Si₃₂H₁₆O₆₄), in a periodic cell of 12.86 by 12.86 Å at 99° (1.63 nm²) that is 25 Å high.", "dft": "Plane-wave PAW DFT, with a cutoff of 570 eV (around which the plane waves fade out), the Γ point alone, Gaussian smearing of 0.01 eV and a dipole correction. Each gas is one molecule in a box, at the same cutoff. Structures were converged on r²SCAN+rVV10's own forces, to 0.03 eV/Å unless a doubt says otherwise, by our optimiser, in which a learned potential only chooses the next point. Each energy is then a single point with a search for lower electronic states, magnetic ones included. The values in HSE06-D3(BJ), rev-vdW-DF2, RPBE and ωB97M-V are such single points on r²SCAN+rVV10's structures, and not those methods' own minima or saddles. RPBE has no dispersion term, so can put a state that dispersion binds, as it does a large adsorbed molecule, far too high. The values on a finer k-mesh are single points on the same structures.", "search": "Paths were searched with the potential PET-MAD (PET-MAD-S 1.6, learned from r²SCAN without spin), with D3(BJ) added. From 2 choices of reacting atoms it relaxed 179 poses with the bonds half made, tried to climb from 26 of them to saddles, and drove the bonds from 16 other starts, and found 39 paths, repeats included. 5 of the lowest paths were then tried in DFT. The record gives one that runs downhill from the gas if there is one, and otherwise the lowest, preferring those without side reactions. Each saddle has a negative curvature in DFT, and was followed down on both sides. A lower path, or another reaction altogether, may exist. Any barrier between the gas and the path's start wasn't searched for in DFT. Beside those counts, a second search from 38 new starts, with another learned potential, offered DFT no further path. The lowest product was also sought by a second search, from new starts.", "clusters": "A value “on a cluster” is the slab's in ωB97M-V, plus the named method's less ωB97M-V's on H4F4O4SSi, which is cut from each structure around the reacting atoms, with H on its 3 cut bonds. A gas is its own cluster. Those runs are the DFT code's, all-electron and scalar-relativistic, with the functionals in x2c-TZVPPall with added diffuse functions, and with no counterpoise correction. CCSD(T) is on restricted Hartree–Fock orbitals, with a frozen core and frozen natural orbitals, in x2c-TZVPPall, and MP2 adds the step to x2c-QZVPPall with diffuse functions, without extrapolating. Whatever the cluster leaves out, such as most of a molecule's binding by dispersion, stays the hybrid's. As a test of the cut, the change from r²SCAN+rVV10 to ωB97M-V in the barrier differs by 0.04 eV between cluster and slab, or 4% of that value. The lowest product has a cluster of its own, around its reacting atoms and any other changed bonds, which is cut from the surface before the step too. No test of that cut is given.", "zero_point_terms": "They are harmonic, from the vibrations of 11 atoms at and around the reacting bonds, with all the others held.", "warnings": "The optimiser's points go through the program's interface for dynamics, which can warn of a trajectory's energy whenever the search jumps to an unrelated structure. A real change of electronic state at a given structure shows against its single point, and is then listed as a doubt."}, "known_errors": ["Where 17 saddles from the same search were set against experiments, mostly for small molecules on silicon and metals, r²SCAN+rVV10's energy from the gas was off by 0.38 eV on average (70% of their mean size), and too low in 16. Against seven measured activation energies of eliminations from silanes, halodisilanes and germanes in the gas, r²SCAN+rVV10 with zero-point terms was off by 0.18 eV on average (8%), and missed our mark on the changes between like reactions (0.28 eV off, or about 100% of their mean size). On those molecules ωB97M-V (7%) and CCSD(T) (5%) met our marks. The highest step of one atom's removal didn't predict the measured activation energies of eight whole etches of Si and SiO₂, and missed our mark. Three of those, all by halogens or their atoms, had a stage for which no path to a stable product was found, and the other five were off by 0.8 eV on average (about 80%).", "In a random 44 steps with a whole barrier, a harder search from another seed moved that by a mean 0.04 eV (3%), and lowered no highest saddle by over 0.05 eV, but in two it found only a barrier 0.3 or 0.5 eV (5 or 48%) higher. Of eight with a partial or stray path, it lowered one by 1.05 eV (75% of those barriers' mean). Of 11 with no barrier, it gave a saddle in one. ", "Energies are electronic ones, extrapolated to no smearing, with no zero-point, thermal or entropy terms and no spin–orbit coupling. They hold for this slab and coverage, and the slab's size wasn't varied for this case."], "reacting_bonds": {"mechanism_searched": "The reacting Si atom gains F, and the O atom from which it parts gains SF₃.", "site_and_mechanism": "directly", "bonds_to_form": ["Si81–F116", "O105–S113"], "bonds_to_break": ["F116–S113", "Si81–O105"]}, "outcome": "Two saddles were found on the path.", "values": [{"quantity": "barrier", "definition": "The energy of saddle 1 less that of the adsorbed complex. It's the path's largest rise from a minimum to a later saddle. The path itself starts 0.07 eV above the latter, and no barrier between those two was calculated. Each method takes its own largest such value, among the sound states that it calculated, so in RPBE it's from the adsorbed complex to saddle 2.", "eV": {"r²SCAN+rVV10": 0.89, "CCSD(T) on a cluster": 1.14, "HSE06-D3(BJ)": 1.04, "rev-vdW-DF2": 0.78, "RPBE": 1.08, "ωB97M-V": 1.02, "r²SCAN+rVV10 on a finer k-mesh": 0.89}, "agreement": "The slab's 4 methods with dispersion span 0.26 eV, or 29% of r²SCAN+rVV10's value.", "zero_point_term_to_add_eV": {"r²SCAN+rVV10": 0.01}}, {"quantity": "saddle's energy from the gas", "definition": "The energy of saddle 1 less that of the reactants apart. It's negative where the saddle lies below the gas's level. Each method takes its own largest such value, among the sound states that it calculated, so in RPBE it's from the reactants apart to saddle 2.", "eV": {"r²SCAN+rVV10": 0.39, "CCSD(T) on a cluster": 0.69, "HSE06-D3(BJ)": 0.6, "rev-vdW-DF2": 0.4, "RPBE": 1.14, "ωB97M-V": 0.56, "r²SCAN+rVV10 on a finer k-mesh": 0.39}, "agreement": "The slab's 4 methods with dispersion agree on the sign, and span 0.21 eV, or 54% of r²SCAN+rVV10's value. RPBE, without dispersion, has the same sign as r²SCAN+rVV10.", "zero_point_term_to_add_eV": {"r²SCAN+rVV10": 0.03}}, {"quantity": "reverse barrier", "definition": "The energy of saddle 1 less that of the path's end. It's the largest such rise on the way back from the path's end. Each method takes its own largest such value, among the sound states that it calculated, so in RPBE it's from the path's end to saddle 2.", "eV": {"r²SCAN+rVV10": 0.9, "CCSD(T) on a cluster": 1.21, "HSE06-D3(BJ)": 1.11, "rev-vdW-DF2": 0.84, "RPBE": 1.29, "ωB97M-V": 1.03, "r²SCAN+rVV10 on a finer k-mesh": 0.9}, "agreement": "The slab's 4 methods with dispersion span 0.27 eV, or 30% of r²SCAN+rVV10's value.", "zero_point_term_to_add_eV": {"r²SCAN+rVV10": -0.01}}, {"quantity": "largest rise", "definition": "Each method's own largest rise from one state to a later one, between the reactants and the products, among the states that it calculated. In r²SCAN+rVV10 it's from the adsorbed complex to saddle 1.", "eV": {"r²SCAN+rVV10": 0.89, "CCSD(T) on a cluster": 1.14, "HSE06-D3(BJ)": 1.04, "rev-vdW-DF2": 0.78, "RPBE": 1.14, "ωB97M-V": 1.02, "r²SCAN+rVV10 on a finer k-mesh": 0.89}, "agreement": "The slab's 4 methods with dispersion span 0.26 eV, or 29% of r²SCAN+rVV10's value.", "zero_point_term_to_add_eV": {"r²SCAN+rVV10": 0.01}}, {"quantity": "adsorption energy", "definition": "The energy of the adsorbed complex less that of the reactants apart. It's negative where the gas binds, before it reacts. Only places near the reacting sites were searched.", "eV": {"r²SCAN+rVV10": -0.5, "CCSD(T) on a cluster": -0.45, "HSE06-D3(BJ)": -0.44, "rev-vdW-DF2": -0.38, "RPBE": 0.05, "ωB97M-V": -0.47, "r²SCAN+rVV10 on a finer k-mesh": -0.5}, "agreement": "The slab's 4 methods with dispersion agree on the sign, and span 0.12 eV, or 24% of r²SCAN+rVV10's value. RPBE, without dispersion, has the opposite sign to r²SCAN+rVV10.", "zero_point_term_to_add_eV": {"r²SCAN+rVV10": 0.01}}, {"quantity": "reaction energy", "definition": "The energy of the products apart less that of the reactants apart. It's negative where the step releases energy. The surface after was relaxed from this path's end, and may not be in its lowest form.", "eV": {"r²SCAN+rVV10": -0.51, "CCSD(T) on a cluster": -0.55, "HSE06-D3(BJ)": -0.53, "rev-vdW-DF2": -0.49, "RPBE": -0.61, "ωB97M-V": -0.48, "r²SCAN+rVV10 on a finer k-mesh": -0.51}, "agreement": "The slab's 4 methods with dispersion agree on the sign, and span 0.05 eV, or 10% of r²SCAN+rVV10's value. RPBE, without dispersion, has the same sign as r²SCAN+rVV10.", "zero_point_term_to_add_eV": {"r²SCAN+rVV10": 0.02}}, {"quantity": "reaction energy to the lowest product found", "definition": "The same equation's energy, to the lowest product of a separate search over sites and conformers, which a learned potential proposed and DFT relaxed. No path to that product was calculated. This case's series take this value. Its route or site: directly. In it Si81 is bonded to F114, O85, O57 and O78; F114 is bonded to Si81.", "eV": {"r²SCAN+rVV10": -0.61, "CCSD(T) on a cluster": -0.65, "HSE06-D3(BJ)": -0.62, "rev-vdW-DF2": -0.59, "RPBE": -0.68, "ωB97M-V": -0.59, "r²SCAN+rVV10 on a finer k-mesh": -0.61}, "agreement": "The slab's 4 methods with dispersion agree on the sign, and span 0.03 eV, or 5% of r²SCAN+rVV10's value. RPBE, without dispersion, has the same sign as r²SCAN+rVV10."}, {"quantity": "reaction energy before anything leaves", "definition": "The energy of the path's end less that of the reactants apart.", "eV": {"r²SCAN+rVV10": -0.51, "CCSD(T) on a cluster": -0.52, "HSE06-D3(BJ)": -0.51, "rev-vdW-DF2": -0.44, "RPBE": -0.15, "ωB97M-V": -0.48, "r²SCAN+rVV10 on a finer k-mesh": -0.51}, "agreement": "The slab's 4 methods with dispersion agree on the sign, and span 0.07 eV, or 14% of r²SCAN+rVV10's value. RPBE, without dispersion, has the same sign as r²SCAN+rVV10.", "zero_point_term_to_add_eV": {"r²SCAN+rVV10": 0.03}}, {"quantity": "desorption energy of what leaves, with its change to another shape", "definition": "The energy of the products apart less that of the path's end. It includes the surface's relaxation afterwards, and no barrier to it was searched for. The molecule also has another shape at the path's end than in the gas, with one F–S–F angle of 98° against 172°. The value includes that change, and so is no plain binding energy.", "eV": {"r²SCAN+rVV10": 0.0, "CCSD(T) on a cluster": -0.03, "HSE06-D3(BJ)": -0.02, "rev-vdW-DF2": -0.05, "RPBE": -0.47, "ωB97M-V": -0.01, "r²SCAN+rVV10 on a finer k-mesh": 0.0}, "agreement": "The slab's 4 methods with dispersion span 0.05 eV.", "zero_point_term_to_add_eV": {"r²SCAN+rVV10": -0.01}}], "states": {"about": "All of these are r²SCAN+rVV10's, unless a key names another method. An atom's number is its place in the cell, and a bonded neighbour is any atom within about 1.3 times the sum of the covalent radii, which at a saddle can be a mere contact. Energies count from the surface before the step, with any arriving gas far away. An imaginary wavenumber is from DFT's curvature along a direction that the optimiser's model gave, so its size is a lower limit. Stiff vibrations are the harmonic ones above 1300 cm⁻¹, of the atoms around the reacting bonds alone. A slab's gap and edges are those of the whole thin slab at its k-points, surface states and underside included, so they aren't the material's own. Where a molecule has no bound empty level, its LUMO is a state of its box. The dipole is the whole cell's, and is positive where its positive end is on top.", "in_order": [{"state": "the surface before the step", "is": "a minimum", "lengths_Å": {"Si81–O105": 1.63}, "stiff_vibrations_per_cm": [3803], "bonded_neighbours_Å": {"Si81": "O85 1.62, O78 1.62, O57 1.62, O105 1.63", "O105": "H109 0.96, Si81 1.63"}, "bader_charges_e": {"Si81": 3.35, "O105": -1.45}, "gap_eV": {"r²SCAN+rVV10": 6.72, "HSE06-D3(BJ)": 7.77}, "band_edges_from_the_vacuum_eV": {"r²SCAN+rVV10": {"highest_filled": -8.31, "lowest_empty": -1.59}, "HSE06-D3(BJ)": {"highest_filled": -9.17, "lowest_empty": -1.4}}, "dipole_e_Å": -0.08}, {"state": "the arriving gas", "is": "a molecule of SF₄", "lengths_Å": {"F116–S113": 1.66}, "bonded_neighbours_Å": {"S113": "F114 1.56, F115 1.56, F117 1.66, F116 1.66", "F116": "S113 1.66"}, "bader_charges_e": {"S113": 2.69, "F116": -0.66}, "homo_lumo_gap_eV": {"r²SCAN+rVV10": 5.69, "HSE06-D3(BJ)": 7.04}}, {"state": "the adsorbed complex", "is": "a minimum off the path, the lowest that was found with the gas whole, which may lie at another site", "energy_eV": -0.5, "lengths_Å": {"F116–S113": 1.72, "F116–H103": 2.0, "S113–O106": 3.07}, "stiff_vibrations_per_cm": [3831], "bonded_neighbours_Å": {"H103": "O99 0.96", "O106": "H110 0.97, Si82 1.63", "S113": "F114 1.55, F115 1.56, F117 1.65, F116 1.72", "F116": "S113 1.72"}, "bader_charges_e": {"H103": 0.63, "O106": -1.45, "S113": 2.68, "F116": -0.66, "sum over the atoms from the gas": -0.02}, "gap_eV": {"r²SCAN+rVV10": 5.14, "HSE06-D3(BJ)": 6.55}, "dipole_e_Å": -0.04}, {"state": "the path's start", "is": "a minimum", "energy_eV": -0.43, "lengths_Å": {"Si81–F116": 4.19, "O105–S113": 2.7, "F116–S113": 1.78, "Si81–O105": 1.63}}, {"state": "saddle 1", "is": "a saddle", "energy_eV": 0.39, "lengths_Å": {"Si81–F116": 1.91, "O105–S113": 2.15, "F116–S113": 2.06, "Si81–O105": 1.71}, "angles_deg": {"S113–F116–Si81": 100, "O105–Si81–F116": 79, "F116–S113–O105": 66, "Si81–O105–S113": 103}, "imaginary_wavenumber_per_cm": 88, "stiff_vibrations_per_cm": [3474], "bonded_neighbours_Å": {"Si81": "O85 1.63, O78 1.63, O57 1.69, O105 1.71, F116 1.91", "O105": "H109 0.98, Si81 1.71", "S113": "F115 1.55, F117 1.59, F114 1.61, F116 2.06", "F116": "Si81 1.91, S113 2.06"}, "bader_charges_e": {"Si81": 3.37, "O105": -1.36, "S113": 2.6, "F116": -0.73}, "gap_eV": {"r²SCAN+rVV10": 5.27, "HSE06-D3(BJ)": 6.54}, "dipole_e_Å": 0.18}, {"state": "intermediate 1", "is": "a minimum", "energy_eV": 0.16, "lengths_Å": {"Si81–F116": 1.69, "O105–S113": 1.92, "F116–S113": 2.54, "Si81–O105": 1.8}}, {"state": "saddle 2", "is": "a saddle", "energy_eV": 0.23, "lengths_Å": {"Si81–F116": 1.63, "O105–S113": 1.8, "F116–S113": 2.62, "Si81–O105": 2.04}, "angles_deg": {"S113–F116–Si81": 100, "O105–Si81–F116": 77, "F116–S113–O105": 60, "Si81–O105–S113": 119}, "imaginary_wavenumber_per_cm": 72, "stiff_vibrations_per_cm": [3345], "bonded_neighbours_Å": {"Si81": "O78 1.63, O85 1.65, O57 1.67, O105 2.04, F116 1.63", "O105": "H109 0.99, S113 1.80, Si81 2.04", "S113": "F117 1.56, F115 1.57, F114 1.66, O105 1.80", "F116": "Si81 1.63"}, "bader_charges_e": {"Si81": 3.37, "O105": -1.21, "S113": 2.58, "F116": -0.86}, "gap_eV": {"r²SCAN+rVV10": 5.25, "HSE06-D3(BJ)": 6.63}, "dipole_e_Å": -0.08}, {"state": "the path's end", "is": "a minimum", "energy_eV": -0.51, "lengths_Å": {"Si81–F116": 1.57, "O105–S113": 1.64, "F116–S113": 4.24, "Si81–O105": 5.38}, "stiff_vibrations_per_cm": [3466], "bonded_neighbours_Å": {"Si81": "F116 1.57, O85 1.61, O78 1.61, O57 1.61", "O105": "H109 0.98, S113 1.64", "S113": "F115 1.58, F117 1.59, F114 1.72, O105 1.64", "F116": "Si81 1.57"}, "bader_charges_e": {"Si81": 3.37, "O105": -1.22, "S113": 2.6, "F116": -0.86}, "gap_eV": {"r²SCAN+rVV10": 5.4, "HSE06-D3(BJ)": 6.69}, "dipole_e_Å": -0.47}, {"state": "the surface after the step", "is": "a minimum", "lengths_Å": {"Si81–F116": 1.57}, "bonded_neighbours_Å": {"Si81": "F116 1.57, O85 1.61, O57 1.61, O78 1.61", "F116": "Si81 1.57"}, "bader_charges_e": {"Si81": 3.37, "F116": -0.86}, "gap_eV": {"r²SCAN+rVV10": 6.62, "HSE06-D3(BJ)": 7.67}, "band_edges_from_the_vacuum_eV": {"r²SCAN+rVV10": {"highest_filled": -8.16, "lowest_empty": -1.54}, "HSE06-D3(BJ)": {"highest_filled": -9.08, "lowest_empty": -1.41}}, "dipole_e_Å": -0.04}, {"state": "the leaving gas", "is": "a molecule of HSOF₃", "lengths_Å": {"O105–S113": 1.58}, "stiff_vibrations_per_cm": [3686], "bonded_neighbours_Å": {"O105": "H109 0.97, S113 1.58", "S113": "F117 1.58, F114 1.65, F115 1.74, O105 1.58"}, "bader_charges_e": {"O105": -1.2, "S113": 2.59}, "homo_lumo_gap_eV": {"r²SCAN+rVV10": 6.15, "HSE06-D3(BJ)": 7.43}}]}, "structures": {"about": "Positions in Å of the reacting groups and the atoms that hold them, with the vacuum along +z. The minima and saddles are r²SCAN+rVV10's. The slab is periodic in its plane, so two bonded atoms may be printed a cell apart.", "the path's start": "O57 5.26 11.09 11.60; O78 3.73 13.02 12.45; Si81 5.10 12.21 12.76; O85 6.33 13.25 12.81; O105 5.01 11.46 14.21; H109 4.95 10.50 14.20; S113 2.96 11.84 15.91; F114 1.74 11.76 16.88; F115 4.07 12.16 16.95; F116 2.67 13.60 15.89; F117 3.22 10.24 16.14", "saddle 1": "O57 5.28 11.17 11.69; O78 3.67 12.94 12.43; Si81 5.05 12.25 12.97; O85 6.39 13.15 12.84; O105 4.91 11.01 14.13; H109 4.89 10.06 13.88; S113 3.61 11.87 15.62; F114 2.89 12.89 16.63; F115 4.90 11.87 16.48; F116 4.70 13.26 14.55; F117 3.08 10.56 16.34", "saddle 2": "O57 5.35 11.11 11.84; O78 3.71 13.03 12.48; Si81 5.04 12.24 13.02; O85 6.37 13.19 12.78; O105 4.08 10.65 13.85; H109 4.45 9.74 13.72; S113 3.36 10.82 15.49; F114 2.73 10.81 17.03; F115 4.73 10.37 16.11; F116 5.05 12.62 14.60; F117 2.74 9.41 15.28", "the path's end": "O57 5.29 11.19 11.65; O78 3.73 13.14 12.42; Si81 5.09 12.35 12.76; O85 6.34 13.36 12.83; O105 2.67 8.15 15.10; H109 3.64 8.12 14.95; S113 2.15 9.25 16.20; F114 1.73 10.44 17.37; F115 3.31 10.24 15.79; F116 4.95 11.70 14.19; F117 2.90 8.51 17.38"}, "run_times": ["search for the step's paths with the learned potential PET-MAD and D3(BJ) (117 atoms): 3,492 s on 16 vCPUs (AMD EPYC).", "starts for a second search with the learned potential PET-MAD and D3(BJ) (117 atoms): 406 s on 8 vCPUs (AMD EPYC).", "searches for saddles and their ends with a learned potential, and not DFT (117 atoms): 69 s on one shared H100.", "r²SCAN+rVV10 relaxation, with the learned potential PET-MAD choosing the steps, 10 runs (111 to 117 atoms): 48 to 174 s each on 16 vCPUs (AMD EPYC, Intel Xeon).", "r²SCAN+rVV10 single point, with a search for lower electronic states, 17 runs (111 to 117 atoms): 46 to 153 s each on 16 vCPUs (AMD EPYC, Intel Xeon).", "r²SCAN+rVV10 relaxation of a molecule in the DFT code, with the learned potential PET-MAD choosing the steps, 3 runs (5 to 6 atoms): 26 to 84 s each on 8 vCPUs (AMD EPYC).", "r²SCAN+rVV10 single point of a molecule in the DFT code, with a search for lower electronic states, 5 runs (5 to 6 atoms): 24 to 34 s each on 8 vCPUs (AMD EPYC).", "r²SCAN+rVV10 search for saddles and their ends in the DFT code, with the learned potential PET-MAD choosing the steps (117 atoms): 1,603 s on 16 vCPUs (AMD EPYC).", "search for the lowest product with the learned potential PET-MAD and D3(BJ) (117 atoms): 373 s on 16 vCPUs (AMD EPYC).", "first guesses at the step's saddles with the learned potential PET-MAD and D3(BJ) (117 atoms): 370 s on 16 vCPUs (Intel Xeon).", "relaxations with a learned potential, and not DFT (111 atoms): 24 s on one shared H100.", "checks of the proposed structures with the learned potential PET-MAD and D3(BJ) (117 atoms): 49 s on 8 vCPUs (AMD EPYC).", "rev-vdW-DF2 single point, with a search for lower electronic states, 2 runs (111 to 112 atoms): 29 to 58 s each on 16 vCPUs (AMD EPYC).", "RPBE single point, with a search for lower electronic states, 2 runs (111 to 112 atoms): 27 to 48 s each on 16 vCPUs (AMD EPYC, Intel Xeon).", "HSE06-D3(BJ) single point, with a search for lower electronic states, 2 runs (111 to 112 atoms): 15 to 16 s each on one H200.", "ωB97M-V single point, with a search for lower electronic states (111 atoms): 27 s on one H100.", "rev-vdW-DF2 single point of a molecule in the DFT code, with a search for lower electronic states, 2 runs (5 to 6 atoms): 17 to 26 s each on 8 vCPUs (AMD EPYC).", "RPBE single point of a molecule in the DFT code, with a search for lower electronic states, 2 runs (5 to 6 atoms): 8 to 14 s each on 8 vCPUs (AMD EPYC).", "HSE06-D3(BJ) single point of a molecule in the DFT code, with a search for lower electronic states, 2 runs (5 to 6 atoms): 17 to 32 s each on 8 vCPUs (AMD EPYC).", "ωB97M-V single point of a molecule in the DFT code, with a search for lower electronic states, 2 runs (5 to 6 atoms): 55 to 141 s each on 8 vCPUs (AMD EPYC).", "ωB97M-V single point, with a search for lower electronic states (112 atoms): 26 s on one H200.", "rev-vdW-DF2 single points on 5 structures in the DFT code, with a search for lower electronic states (117 atoms): 291 s on 16 vCPUs (Intel Xeon).", "RPBE single points on 5 structures in the DFT code, with a search for lower electronic states (117 atoms): 161 s on 16 vCPUs (AMD EPYC).", "HSE06-D3(BJ) single points on 5 structures in the DFT code, with a search for lower electronic states (117 atoms): 71 s on one H100.", "ωB97M-V single points on 5 structures in the DFT code, with a search for lower electronic states (117 atoms): 164 s on one H200.", "r²SCAN+rVV10 single points on 5 structures in the DFT code, with a search for lower electronic states (117 atoms): 539 s on 16 vCPUs (AMD EPYC).", "r²SCAN+rVV10 force constants by finite differences in the DFT code, 6 runs (111 to 117 atoms): 216 to 1,192 s each on 16 vCPUs (AMD EPYC, Intel Xeon).", "r²SCAN+rVV10 force constants by finite differences in the DFT code, 2 runs (5 to 6 atoms): 89 to 176 s each on 8 vCPUs (AMD EPYC).", "single points of a molecule or a capped cluster in HSE06-D3(BJ), ωB97M-V, r²SCAN+rVV10, in a triple-zeta basis, in the DFT code, 9 runs (5 to 14 atoms): 4 to 17 s each on 8 vCPUs (AMD EPYC, AMD EPYC 9755).", "CCSD(T) of a molecule or a capped cluster in a triple-zeta basis, with MP2 in a quadruple-zeta one, in the DFT code, 5 runs (5 to 9 atoms): 11 to 37 s each on 8 vCPUs (AMD EPYC, AMD EPYC 9755).", "CCSD(T) of a molecule or a capped cluster in a triple-zeta basis, with MP2 in a quadruple-zeta one, in the DFT code, 4 runs (14 atoms): 37 to 63 s each on 32 vCPUs (AMD EPYC)."]}